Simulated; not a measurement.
{"formula": "RbKS", "space_group": "Pnma", "property": "point defect", "of": {"defect": "K on Rb's site"}, "method": {"name": "r²SCAN+rVV10 supercell at one k-point, searched from several starting structures in PBEsol, corrected for its size, and set against HSE06's band edges", "program": "VASP 6.6.1, with our DFT code for the band edges and the permittivity, and pydefect 0.10.1 for the correction"}, "notes": ["Charges from +4 to −2 were calculated, in a supercell of 48 atoms whose images lie 12.4 Å apart. There, at one mean-value k-point, away from Γ, VASP relaxed 22 defect structures with PBEsol, and then, with r²SCAN+rVV10, the best at each charge that the defect held. A relaxation stops, often at its first step in the second functional, once it is predicted to gain under 4 meV more in the first or 8 meV in the second, and that gain is counted. One that runs out of steps may have up to 50 meV left. The size correction (after Kumagai and Oba) uses a static permittivity of 7.3 to 8.0 by axis.", "An electron that might trap itself beside it wasn't sought. Only the nearest neighbours are listed, so longer bonds may be left out. HSE06 often makes so wide a gap too narrow, by a few tenths of an eV or, in the widest, by over 2 eV, so levels may lie further from one edge or both than is given, and one just inside the true gap may be missed. The edges' error also passes into the formation energies of charged states, and of those with a shallow or localised carrier.", "The remaining notes are on the crystal's structure and ground state.", "The gap in r²SCAN+rVV10 is typically 20 to 30% too narrow, by our tests."], "caution": "Some of these results are doubtful; see the notes after them.", "values": {"host_band_gap_eV": 3.41, "stable_charges": [0], "transition_levels": [], "formation_energy_with_fermi_level_at_valence_band_top_eV": {"0": 0.02}, "formation_energy_with_fermi_level_in_mid_gap_eV": 0.02, "growth_for_these_energies": {"favours_the_defect": "most", "chemical_potentials_from_elements_at_0_K_eV": {"K": 0.0, "Rb": 0.0}, "in_equilibrium_with": ["solid K₂S from the Materials Project"]}, "opposite_growth": {"chemical_potentials_from_elements_at_0_K_eV": {"K": -0.13, "Rb": 0.0}, "in_equilibrium_with": ["solid Rb₂S from the Materials Project"], "adds_to_formation_energy_eV": 0.13}}, "structure": {"cell": {"a": 8.135, "b": 4.977, "c": 9.38}, "sites": [["Rb", "4c", 0.0209, 0.25, 0.1821], ["K", "4c", 0.1502, 0.25, 0.576], ["S", "4c", 0.2635, 0.25, 0.8923]], "relaxed_in": "r²SCAN+rVV10", "starting_structure": "a calculated one from the Materials Project"}, "ground_state": {"method": "r²SCAN+rVV10", "program": "our DFT code", "energy_above_hull_meV_per_atom": 0, "magnetic_order": "none"}, "notes_on_the_results": {"notes": ["Aligned by the mean electrostatic potential, HSE06's valence-band top lies 0.42 eV below r²SCAN+rVV10's, and its conduction-band bottom 0.11 eV above r²SCAN+rVV10's, whose gap is 2.88 eV with the supercell's settings. Unless it is said below, a deep level stays put while those edges move, so its depth changes by that edge's shift.", "At a charge of 0, it has 5 S at 3.26 to 3.65 Å and 6 K at 3.65 to 3.88 Å, where Rb had 5 S at 3.36 to 3.63 Å and 6 K at 3.64 to 3.87 Å. At a charge of +1 the defect has the localised hole. 69% of its orbital is on one S, with 7% on another S, 4.7 Å away. The first S's 5 bonds to K, of 3.10 to 3.62 Å, lengthen by between 0.03 and 0.15 Å, and its 4 bonds to Rb, of 3.37 to 3.61 Å, lengthen by between 0.07 and 0.15 Å.", "The following capture's numbers are only for information, and aren't settled, since the energy of one of its two charges isn't. At a charge of +1 the defect can capture an electron from the conduction-band bottom, which frees 3.07 eV. The atoms then move, by 3.4 amu^½ Å in mass-weighted distance, and give 0.50 eV to phonons, so the emission peaks at 2.57 eV. Of that relaxation, 0.28 eV is the correction for the cell's size, mostly for the ions' polarisation beyond it. The motion and its forces are only those within the cell. By the forces that set off that motion, the phonons' mean energy is 19 meV, and so the Huang–Rhys factor is 27. That makes the band 0.23 eV wide at half its height in the cold, and 0.39 eV at 300 K. The two states' parabolas cross 3.3 eV up, which is the classical barrier to capture without light. Any error in HSE06's gap passes into these energies.", "A hole traps itself beside it by 0.34 eV, and in the perfect crystal by 0.30 eV, so the defect hardly binds it, and the energy and levels at a charge of +1 aren't counted.", "These numbers aren't settled, and are only for information. With the Fermi level at the valence-band top, the formation energy came out at 0.58 eV at a charge of +2 and −0.32 eV at +1. A localised carrier's energy is from an orbital of the distorted cell without it, and moves with its band edge from r²SCAN to HSE06. Counted from the valence-band top, the runs put the level (+1/0) at 0.34 eV.", "The remaining notes are on the crystal's structure and ground state.", "Learned potentials relaxed some other structures of this formula and put them higher, and DFT didn't calculate them, so one may still be lower."], "on_the_method": {"known_error": "This sort of defect wasn't checked systematically, but donors' levels deeper than 0.1 eV were 0.4 eV from measured ones on average, and anion vacancies' 0.6 eV; formation energies were 0.5 eV off for Schottky and Frenkel pairs, nearly all in halides, and a like calculation of neutral oxygen vacancies was 0.8 eV off."}}, "run_times": {"this_property": ["Our DFT code, r²SCAN single point, 2 runs (12 atoms): 12 s (24 k-points) and 26 s (108 k-points) on 4 vCPUs (AMD EPYC).", "Our DFT code, r²SCAN single point with band energies (12 atoms, 24 k-points, bands at 54 k-points): 8 s on 16 vCPUs (AMD EPYC).", "Our DFT code, r²SCAN single point with band energies (12 atoms, 24 k-points, bands at 4 k-points): 13 s on 4 vCPUs (AMD EPYC).", "Our DFT code, HSE06 single point (12 atoms, 45 k-points): 69 s on 16 vCPUs (AMD EPYC).", "Our DFT code, r²SCAN single point with band energies (12 atoms, 54 k-points, bands at 4 k-points): 10 s on 4 vCPUs (AMD EPYC).", "Our DFT code, r²SCAN DFPT Γ-point phonons, permittivity and Born charges with their ground state (12 atoms, 54 k-points, further k-points of its own for the field's response): 37 s on 16 vCPUs (AMD EPYC).", "pydefect, finite-size charge corrections, 25 runs: 2 to 4 s each on 4 vCPUs (AMD EPYC), summing to 58 s.", "Its runs, timed or not, include those on the perfect crystal, and any on an element, but not those behind its hull of competing phases."]}}